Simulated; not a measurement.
{"formula": "BaTiSeS2", "space_group": "C222_1", "property": "phonon spectrum", "method": {"name": "harmonic phonons by finite displacements in r²SCAN", "program": "Our DFT code for the forces and phonopy 4.13 for the interpolation, with our own scripts for the force constants and sums", "known_error": "In our tests of r²SCAN, 11 of 136 crystals with a measured structure had an imaginary mode, and in 7 crystals whose lowest mode was at 20i to 73i cm⁻¹, VASP's lay within 9 cm⁻¹ of it."}, "notes": ["The force constants are from frozen waves at 6 distinct wavevectors, on a superlattice that is at least 11 Å across.", "The electrons are smeared by 0.15 eV, which weakens any anomaly that comes from the Fermi surface.", "The zone's boundary is listed only where a wave doubles the cell.", "In a metal an imaginary mode can depend on the functional: in our test on a compound without moments, one of about 70i cm⁻¹ in r²SCAN was a real 75 in PBEsol.", "The k-points can move a metal's low modes far: in our tests a denser mesh raised one by half in one metal, and made a large imaginary one real in another.", "The dispersion's lines are in the reciprocal axes of the conventional cell, and run from Γ up to the wave that doubles the primitive cell. A point with * is interpolated, which is least sure for the lowest branches, and can make a real mode imaginary. A mode with * that lies below the lowest calculated one may be the interpolation's own error.", "A negative frequency is an imaginary one.", "Wavevectors q are in the reciprocal axes of the conventional cell. After ≡ comes the shortest equivalent one."], "caution": "Some of these results are doubtful; see the notes after them.", "values": {"has_imaginary_modes": true, "most_imaginary_frequency_cm-1": -49, "most_imaginary_at": "q = (1, 0, 0) ≡ (0, 1, 0)", "highest_frequency_cm-1": 443, "optical_frequencies_at_gamma_cm-1": [-48, 20, 33, 49, 51, 58, 64, 79, 80, 96, 122, 128, 145, 153, 171, 174, 174, 185, 205, 235, 240, 263, 285, 322, 371, 393, 441], "frequencies_at_zone_boundary_cm-1": {"q = (1, 0, 0) ≡ (0, 1, 0)": [-49, -24, 38, 42, 44, 49, 53, 70, 83, 84, 90, 97, 112, 133, 137, 143, 169, 170, 173, 182, 182, 206, 229, 235, 263, 316, 325, 375, 391, 434], "q = (1/2, 1/2, 0)": [-27, -21, 42, 43, 51, 51, 59, 60, 70, 78, 93, 99, 120, 133, 133, 156, 165, 166, 170, 177, 183, 200, 227, 229, 267, 297, 344, 367, 414, 417], "q = (1, 0, 1/2) ≡ (0, 1, 1/2)": [38, 38, 46, 46, 56, 56, 83, 83, 94, 94, 102, 102, 134, 134, 158, 158, 169, 169, 191, 191, 216, 216, 228, 228, 259, 259, 373, 373, 401, 401], "q = (0, 0, 1/2)": [38, 38, 42, 42, 51, 51, 65, 65, 74, 74, 88, 88, 127, 127, 157, 157, 169, 169, 188, 188, 208, 208, 228, 228, 265, 265, 369, 369, 417, 417], "q = (1/2, 1/2, 1/2)": [42, 42, 52, 52, 61, 61, 75, 75, 96, 96, 108, 108, 132, 132, 159, 159, 169, 169, 193, 193, 204, 204, 226, 226, 266, 266, 363, 363, 405, 405]}, "dispersion_cm-1": {"(ζ, 0, 0)": {"ζ = 0": [-48, 0, 0, 0, 20, 33, 49, 51, 58, 64, 79, 80, 96, 122, 128, 145, 153, 171, 173, 174, 185, 205, 235, 240, 263, 285, 322, 371, 393, 441], "ζ = 1/2*": [-28, -27, 41, 45, 49, 57, 60, 68, 76, 83, 86, 91, 120, 132, 133, 156, 158, 170, 173, 178, 181, 200, 227, 229, 268, 294, 348, 366, 413, 417], "ζ = 1": [-49, -24, 38, 42, 44, 49, 53, 70, 83, 84, 90, 97, 112, 133, 137, 143, 169, 170, 173, 182, 182, 206, 229, 235, 263, 316, 325, 375, 391, 434]}, "(0, ζ, 0)": {"ζ = 0": [-48, 0, 0, 0, 20, 33, 49, 51, 58, 64, 79, 80, 96, 122, 128, 145, 153, 171, 173, 174, 185, 205, 235, 240, 263, 285, 322, 371, 393, 441], "ζ = 1/2*": [-50, -15, 24, 37, 39, 52, 55, 57, 58, 78, 86, 86, 106, 129, 130, 144, 159, 169, 175, 176, 186, 206, 231, 238, 263, 301, 323, 375, 392, 437], "ζ = 1": [-49, -24, 38, 42, 44, 49, 53, 70, 83, 84, 90, 97, 112, 133, 137, 143, 169, 170, 173, 182, 182, 206, 229, 235, 263, 316, 325, 375, 391, 434]}, "(0, 0, ζ)": {"ζ = 0": [-48, 0, 0, 0, 20, 33, 49, 51, 58, 64, 79, 80, 96, 122, 128, 145, 153, 171, 173, 174, 185, 205, 235, 240, 263, 285, 322, 371, 393, 441], "ζ = 1/4*": [4, 22, 37, 40, 45, 55, 62, 63, 75, 77, 93, 102, 104, 125, 140, 149, 160, 160, 176, 180, 189, 211, 229, 235, 248, 291, 348, 372, 385, 443], "ζ = 1/2": [38, 38, 42, 42, 51, 51, 65, 65, 74, 74, 88, 88, 127, 127, 157, 157, 169, 169, 188, 188, 208, 208, 228, 228, 265, 265, 369, 369, 417, 417]}}, "density_of_states": {"bin_width_cm-1": 25, "percent_of_modes": [1, 11, 13, 12, 6, 8, 12, 7, 6, 6, 3, 2, 1, 1, 5, 3, 2, 2], "percent_imaginary": 0.8}, "mean_frequency_cm-1": null, "zero_point_energy_meV_per_atom": null, "vibrational_entropy_J_per_K_mol_atoms": null, "isochoric_heat_capacity_J_per_K_mol_atoms": null}, "structure": {"cell": {"a": 6.882, "b": 12.017, "c": 5.902}, "sites": [["Ba", "4b", 0, 0.1681, 0.25], ["Ti", "4a", 0.5408, 0, 0], ["Se", "4b", 0, 0.6745, 0.25], ["S", "8c", 0.2469, 0.4243, 0.261]], "relaxed_in": "r²SCAN", "starting_structure": "a calculated one, made by putting other elements into a structure from the Materials Project or the Crystallography Open Database and relaxing it with the learned potential PET-OMat"}, "ground_state": {"method": "r²SCAN", "program": "our DFT code", "energy_above_hull_meV_per_atom": 9, "magnetic_order": "none"}, "notes_on_the_results": {"notes": ["The imaginary modes weren't calculated again with more k-points, although too few can make one where the bands are steep.", "There are imaginary modes at 3 of the 6 wavevectors that were calculated. The lowest calculated mode is 49i cm⁻¹ at the zone-boundary point q = (1, 0, 0) ≡ (0, 1, 0). It has 49% of its kinetic energy on Ti and 38% on S. Ti moves furthest. So the crystal, as calculated, would distort at 0 K, unless zero-point motion prevents it. Heat can make such a structure stable, which harmonic phonons can't show.", "The sums over the modes don't count as values, since they need every mode to be real. With every imaginary mode, which is 0.8% of all, taken as a real one of the same size, the sums over the zone give a mean frequency of 165 cm⁻¹, a zero-point energy of 30.7 meV per atom, and at 298 K an entropy of 37.7 and a heat capacity of 23.2 J/(K·mol of atoms).", "It's calculated as a metal, without LO–TO splitting, so if the real crystal has a gap, the top of each band of modes may be too low.", "The remaining notes are on the crystal's structure and ground state.", "The ground state's bands, in r²SCAN, touch or overlap only slightly, and that functional can close a real gap."]}, "run_times": {"this_property": ["Our DFT code, r²SCAN single point (10 atoms, 256 k-points): 39 s on 4 vCPUs (AMD EPYC).", "Our DFT code, r²SCAN single point, 73 runs: from 15 s (10 atoms, 256 k-points) to 51 s (20 atoms, 128 k-points) on 16 vCPUs, summing to 43 min.", "phonopy, phonon spectrum and thermal properties from given force constants (10 atoms): 3 s on 4 vCPUs (AMD EPYC).", "phonopy, phonon density of states from given force constants (10 atoms): 2 s on 4 vCPUs (AMD EPYC).", "phonopy, phonon dispersion from given force constants (10 atoms): 1 s on 4 vCPUs (AMD EPYC).", "Together these used 11 vCPU-hours."]}}